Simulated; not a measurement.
{"formula": "CuSeO4", "space_group": "C2/c", "property": "refractive index and optical absorption", "method": {"name": "r²SCAN by independent particles, moved to HSE06's gap, without excitons, local fields, phonons or spin–orbit coupling", "program": "dft", "known_error": "We have no test on magnets, and in our tests on 54 other crystals with direct gaps over 1.2 eV, it missed the refractive index measured below the gap by 3% on average."}, "notes": ["The onsets share the error of HSE06's gap. In our tests on nine magnetic oxides of copper, HSE06's gap was always wider than the measured one, by 1.4 eV on average.", "Coordinates of k are in the reciprocal axes of the conventional cell.", "The remaining notes are on the crystal's structure and ground state.", "r²SCAN binds monovalent Cu in oxides too weakly against divalent Cu and the metal, by about 0.1 eV for each Cu atom in our test against measurement. So it makes Cu₂O unstable against CuO and Cu, though the real one is stable.", "r²SCAN can choose the wrong magnetic order, or give one to a crystal that really has none."], "caution": "Some of these results are doubtful; see the notes after them.", "structure": {"cell": {"a": 7.896, "b": 5.691, "c": 7.679, "beta": 96.35}, "sites": [["Cu", "4c", 0.25, 0.25, 0], ["Se", "4e", 0, 0.0754, 0.25], ["O", "8f", 0.0242, 0.2397, 0.0768], ["O", "8f", 0.1766, 0.0816, 0.787]], "relaxed_in": "r²SCAN", "starting_structure": "a calculated one from the Alexandria database"}, "values": {"refractive_index_at_long_wavelengths": 1.75, "electronic_permittivity": 3.05, "refractive_index_at_589_nm": 1.78, "refractive_index_at_589_nm_by_polarisation": {"along b": 1.7, "at 41° from c": 1.79, "at 35° from a": 1.84}, "birefringence_at_long_wavelengths": 0.124, "birefringence_at_589_nm": 0.133, "abbe_number": 36, "onset_of_direct_absorption_at_1_per_μm_eV": 4.6, "onset_above_band_gap_eV": 0.7, "onset_of_direct_absorption_at_10_per_μm_eV": 4.76, "direct_absorption_at_589_nm_per_μm": 0, "efficiency_of_an_ideal_solar_cell_0.5_μm_thick_by_direct_absorption_percent": 0.0}, "ground_state": {"method": "r²SCAN", "program": "dft", "energy_above_hull_meV_per_atom": 7, "magnetic_order": "ferromagnetic"}, "notes_on_the_results": {"notes": ["Every transition is moved up by 2.36 eV, which makes the least direct gap 4.50 eV, as in HSE06. The band gap in HSE06 is 3.89 eV, and without a phonon or the flip of a spin nothing is absorbed between the two.", "The transition across r²SCAN's least direct gap, at the zone-boundary point k = (1, 0, 0), is forbidden or nearly so: its Kane energy 2|p|²/m is under 0.01 eV. The first transition at that point whose mean Kane energy is 1 eV or more lies 1.36 eV higher.", "The polarisations' onsets lie close together: their spread, from where one reaches 1 per μm to where all do, is 0.04 eV.", "Up to 12 eV, the mean ε₂, smoothed by 0.1 eV, has peaks of 1.3 at 4.9 eV, 2.3 at 6.1 eV, 2.1 at 8.3 eV and 3.4 at 10.7 eV.", "The shift exceeds the gap that it corrects, so the strength of the absorption near the edge is uncertain. Where that absorption is strong, the index is uncertain too, even at long wavelengths. In a magnet one shift for all transitions is crude, and those within an ion's own shell, which colour many such crystals, are missing. Local fields, which are strong in a molecule or a molecular ion, would lower the index most along its bonds, and can halve the birefringence.", "The remaining notes are on the crystal's structure and ground state.", "The crystal lies 7 meV per atom above another structure of this formula, one from the Materials Project in space group Pnma.", "Without a U, the gap in r²SCAN of a compound with moments on an open d shell can be several times too narrow."]}, "run_times": {"this_property": ["HSE06 single point with band energies (12 atoms, 48 k-points, bands at 5 k-points, spin-polarised): 30 s on 16 vCPUs (AMD EPYC).", "r²SCAN single point with independent-particle optics (12 atoms, 256 k-points, 97 bands, k·p interpolation between the k-points, spin-polarised): 48 s on 16 vCPUs (AMD EPYC).", "r²SCAN single point with independent-particle optics (12 atoms, 256 k-points, 1 k-point for the optics, 18 empty bands, spin-polarised): 29 s on 16 vCPUs (AMD EPYC).", "Together these used 29 vCPU-minutes."]}}